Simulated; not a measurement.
{"formula": "Tm2S3", "space_group": "Ia-3", "property": "relaxed structure and ground state", "method": {"name": "optB86b-vdW", "program": "VASP 6.6.1", "in_general": "The crystal is relaxed with density functional theory in VASP, a plane-wave PAW code, using optB86b-vdW, a nonlocal van der Waals functional, with spin. DFT starts from a learned potential's guess (PET-MAD or PET-OMat) where that lies near the starting structure, and from the starting structure too where the guess goes far. A few collinear magnetic orders are tried wherever a moment survives, and the relaxation keeps the starting symmetry unless such an order lowers it. All this is at 0 K, for perfectly ordered crystals, without zero-point energy, spin–orbit coupling or a Hubbard U. VASP gives the energies, forces and stresses, and our own optimiser moves the atoms and the cell, with the stress corrected for the finite cutoff.", "caveats": ["Tm's empty 4f level may really lie below the conduction band, and narrow the gap.", "Holding 4f in the core can leave false steps in formation energy against La and Lu, which keep it in the valence. We haven't measured them in optB86b-vdW. A frozen 4f shell overstates the lanthanides' contraction. In our r²SCAN tests against measured cells, insulators' volumes were typically 2% too large with Pr or Nd and 1 to 2% too small with Dy to Tm, against 0.5% too large with Y, La or Lu.", "Our PAW files hold the 4f electrons of Tm in the core, as those of a trivalent ion, so its 4f moments and levels are left out unless a method treats that shell by name."]}, "notes": ["Tm is calculated as trivalent, with its 4f electrons held in the core, so their moment and levels are left out."], "structure": {"cell": {"a": 12.453}, "sites": [["Tm", "8a", 0, 0, 0], ["Tm", "24d", 0.2992, 0, 0.25], ["S", "48e", 0.0884, 0.1443, 0.6333]], "relaxed_in": "optB86b-vdW", "starting_structure": "a measured one from the Crystallography Open Database", "before_relaxation": {"space_group": "Ia-3", "cell": {"a": 12.489}, "sites": [["Tm", "8a", 0, 0, 0], ["Tm", "24d", 0.2978, 0, 0.25], ["S", "48e", 0.0891, 0.1438, 0.6334]]}}, "values": {"volume_Å3_per_atom": 24.14, "density_g_per_cm3": 5.97, "formation_energy_eV_per_atom": -2.175, "band_gap_eV": 2.19, "least_direct_gap_eV": 2.19, "magnetic_order_without_4f_moments": "none"}, "measured": ["Measured at an unlisted temperature: a = 12.489 Å (Zhurnal Neorganicheskoi Khimii 35, 869, 1990; COD 1537163). The relaxed volume is 0.9% smaller. In the measured cell, the relaxed fractional coordinates put every atom within 0.02 Å of its measured place."], "notes_on_the_results": {"notes": ["Relaxed Tm₂S₃: space group Ia-3, 40 atoms in the primitive cell, 24.14 Å³ per atom, 5.97 g/cm³", "Neighbours: Tm1 has 6 S at 2.68 Å [TmS₆ octahedron, angles 83 to 97°]. Tm2 has 6 S (2 at 2.69 and 4 at 2.70 Å). S has 4 Tm (1 at 2.68, 1 at 2.69 and 2 at 2.70 Å). The shortest Tm–Tm distance is 3.99 Å.", "Formation energy: −2.175 eV per atom, from hcp Tm (space group P6_3/mmc) and orthorhombic S₈ (space group Fddd).", "Holding 4f in the core can leave false steps in formation energy against La and Lu, which keep it in the valence. We haven't measured them in optB86b-vdW. A frozen 4f shell overstates the lanthanides' contraction. In our r²SCAN tests against measured cells, insulators' volumes were typically 2% too large with Pr or Nd and 1 to 2% too small with Dy to Tm, against 0.5% too large with Y, La or Lu. Tm's empty 4f level may really lie below the conduction band, and narrow the gap.", "Magnetism: no moments survive from a start with parallel spins. Tm's 4f moment is left out, since its 4f electrons are held in the core.", "Band gap (optB86b-vdW): 2.19 eV, direct, at Γ."]}, "run_times": {"this_calculation": ["The learned potential PET-OMat, first guess at the structure, which DFT may not use (40 atoms): 7 s on 4 vCPUs (Intel Xeon).", "VASP, optB86b-vdW single point, 2 runs (40 atoms): 2.1 min (3×3×3 k-mesh) and 2.6 min (2×2×2 k-mesh, spin-polarised, light settings) on 32 vCPUs.", "The learned potential PET-OMat, finite-difference Hessian to precondition DFT's relaxation (40 atoms): 10 s on 4 vCPUs (Intel Xeon).", "VASP, optB86b-vdW relaxation (40 atoms, 2×2×2 k-mesh, 3 steps): 3.9 min on 32 vCPUs (AMD EPYC).", "VASP, optB86b-vdW single point with band energies (40 atoms, 3×3×3 k-mesh, bands at 10 k-points): 4.0 min on 32 vCPUs (AMD EPYC).", "Together these used 6.7 vCPU-hours."]}}